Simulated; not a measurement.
{"material": "amorphous SiO₂/largely crystalline HfO₂ with an oxide layer of 50% Gd and 50% Tm", "family": "dipole layers between amorphous silica and largely crystalline hafnia", "design": {"dopant": "Tm", "codopant": "Gd", "share": 50}, "added_cations_1e14_per_cm2": {"Gd": 3.63, "Tm": 3.63}, "method": "Learned potentials made this structure. NEP89 quenched the two films, and PET-MAD relaxed them, and then, with every mass set to 25 u, melted the middle of the stack at 5000 K, held it at 3200 K for 4.5 ps, cooled it to 1400 K in 9 ps and then to 100 K, and relaxed it. r²SCAN in VASP at 420 eV (PAW, Γ point, dipole correction) then relaxed it for up to 12 steps, towards 0.12 eV/Å. Atoms tagged 0 stayed where the potentials put them, and those tagged 2 moved as one body. A threshold shift is the vacuum step of a blank, which is the same stack with a layer of HfO₂, less this stack's. The learned potential is poor for open 4f shells, so it melted Y in place of Gd, and only the DFT relaxation tells the two apart. There Gd is trivalent, with its 4f electrons held in the core, so their levels are left out of the gap. The learned potential is poor for open 4f shells, so it melted Lu in place of Tm, and only the DFT relaxation tells the two apart. There Tm is trivalent, with its 4f electrons held in the core, so their levels are left out of the gap. Our DFT code has no PAW file of Eu, Gd or Yb with 4f in the core, so VASP calculated these cells. The undoped ones are our DFT code's.", "check_against_measurements": "This method missed its check: for six elements, differences between mean shifts were 0.32 V off, where 0.25 was allowed and predicting no change gives 0.44. That supports a large change's direction, and not its size. The other quantities are unchecked. Measured with Gd alone, in other stacks: about −0.35 V from a cap of unknown dose, though +0.11 V without the gate's silicon overlayer (Caraveo-Frescas et al., Applied Physics Letters, 2012). No measured shift was compared for Tm.", "limits": "There is no silicon channel, gate metal or fixed charge, and the layer was put at the interface by hand. The potentials have no explicit long-range electrostatics. PET-MAD's energies favour large dipoles more than r²SCAN's do, so it probably exaggerates differences between layers. The slab's free faces can set its gap. The melt's height is fixed by an assumed volume for each oxide, which the added thickness mostly repeats.", "note": "This is one small glass. Its step scatters from glass to glass by 0.6 to 1.2 V, depending on the layer, so only the mean of many is a prediction. A state's shares are of its weight inside VASP's PAW spheres, and another division would give other shares.", "caution": "Some of these results are doubtful; see the notes after them.", "zero_of_the_shifts": "The blank only adds HfO₂ to HfO₂, which should shift nothing, yet its vacuum step lies 0.26 ± 0.05 V from that of the stack with no layer, for an unknown cause. So the zero of these shifts is unsure by about that much, and those from the blank were mostly more negative than the measured ones.", "threshold_shift_of_all_cells_V": {"mean": -0.281, "standard_error": 0.082, "cells": 128, "mean_from_the_stack_with_no_layer": -0.016}, "r2SCAN": {"vacuum_step_hafnia_less_silica_eV": -1.062, "slab_gap_eV": 4.121, "highest_filled_state_shares": {"O": 0.95, "Si": 0.01, "Hf": 0.01, "Gd": 0.03, "Tm": 0.0}, "lowest_empty_state_shares": {"O": 0.19, "Si": 0.0, "Hf": 0.41, "Gd": 0.09, "Tm": 0.3}, "threshold_shift_V": -0.289, "largest_force_left_eV_per_angstrom": 0.168, "dopants": {"Gd": {"effective_coordination_number": 5.52, "oxygen_bond_angstrom": 2.302, "share_of_its_oxygens_on_Si": 0.55, "share_of_its_oxygens_on_Hf": 0.5}, "Tm": {"effective_coordination_number": 5.1, "oxygen_bond_angstrom": 2.19, "share_of_its_oxygens_on_Si": 0.29, "share_of_its_oxygens_on_Hf": 0.76}}, "Si_O_Si_bridges": 42, "oxygens_on_one_Si": 12, "O_O_bonds": 0}, "structure_from_the_learned_potentials": {"cell_angstrom": [10.5, 10.5, 29.0], "elements": "O O O O Si O O Si O Si O Si O O O O O Si Si O O Si Si Si O Si O O O Si O O O Si Si O O O Si O Si O O Si O Si O O Si O O O O O Si O O O O O O Si O Si Si O O O Si O O Si O O Hf O O O O O Hf O Hf Hf O O O Hf Hf O Hf Hf O O Hf Hf O O O O O O O O O Hf O O Hf Hf O O O O O O O Hf O O O Hf Hf Hf O Hf Hf O O O Hf O O O Hf O O O Hf O Hf O Hf O Gd O Tm Tm Tm O O O O Gd O O O O O Gd O Gd Tm O", "tags": "11101010110011101010101001111111010100000111000000000001100111001111000111221212221211212222211111112212122121221211212111211122221221122111212211111111111111111111", "positions_angstrom": [[6.604, 4.32, 14.594], [7.804, 8.042, 9.964], [8.311, 0.535, 13.979], [5.884, 2.443, 5.589], [2.824, 1.718, 11.669], [0.564, 1.267, 5.504], [6.829, 2.144, 11.962], [8.22, 1.629, 8.389], [9.054, 5.948, 9.139], [5.864, 5.586, 11.09], [4.979, 0.571, 7.355], [3.121, 4.092, 7.772], [5.307, 6.685, 10.034], [0.703, 9.294, 9.917], [3.74, 2.247, 15.906], [8.508, 2.124, 5.35], [10.061, 0.075, 12.005], [9.2, 8.319, 5.967], [1.597, 8.202, 9.107], [8.0, 7.351, 5.361], [5.607, 0.727, 10.065], [5.835, 0.018, 8.608], [8.102, 7.596, 11.516], [1.862, 1.843, 8.867], [3.276, 1.653, 5.721], [4.536, 7.744, 9.113], [8.363, 2.236, 9.898], [3.195, 4.907, 9.146], [0.362, 4.754, 10.986], [0.692, 0.106, 10.858], [8.676, 3.757, 12.26], [1.037, 6.78, 9.635], [7.012, 6.582, 7.638], [10.25, 6.007, 10.219], [3.934, 6.487, 6.259], [3.119, 8.309, 9.694], [9.583, 1.3, 7.586], [5.411, 6.386, 5.565], [4.66, 1.943, 6.539], [0.157, 7.94, 5.317], [6.974, 6.236, 6.036], [2.095, 0.267, 11.69], [2.941, 2.201, 10.074], [7.732, 3.201, 11.068], [1.915, 0.639, 7.775], [9.534, 1.0, 5.983], [1.792, 3.168, 7.904], [2.84, 7.321, 5.4], [8.152, 7.243, 8.598], [7.395, 0.229, 8.201], [2.162, 9.77, 5.514], [4.149, 7.168, 7.701], [7.429, 4.682, 5.718], [3.195, 5.057, 6.484], [1.643, 8.293, 5.897], [4.321, 1.656, 12.2], [6.909, 6.57, 12.029], [9.048, 9.944, 5.716], [7.467, 2.858, 7.631], [8.248, 8.843, 12.488], [6.86, 4.44, 10.457], [5.694, 1.006, 11.665], [4.41, 3.12, 7.628], [1.981, 0.748, 6.13], [3.124, 6.102, 14.277], [0.614, 1.394, 9.859], [5.535, 8.973, 8.826], [2.113, 2.857, 12.564], [7.337, 3.072, 6.023], [9.196, 7.953, 7.57], [1.437, 8.235, 7.494], [9.218, 9.925, 13.244], [5.023, 0.603, 18.344], [8.437, 5.84, 19.057], [2.17, 0.453, 23.255], [0.417, 6.852, 23.679], [7.076, 8.74, 15.138], [2.173, 9.7, 21.67], [8.806, 8.8, 17.89], [5.67, 9.707, 21.667], [9.169, 0.454, 23.253], [5.67, 7.18, 21.868], [9.96, 7.102, 18.596], [5.67, 0.457, 23.251], [0.235, 8.346, 19.94], [10.263, 3.58, 14.545], [5.67, 1.93, 21.861], [8.808, 7.888, 15.766], [7.421, 8.294, 22.151], [7.42, 4.412, 23.624], [5.67, 5.707, 23.256], [0.421, 3.04, 22.153], [3.921, 4.411, 23.627], [0.573, 3.048, 19.98], [6.12, 10.423, 14.638], [8.796, 9.944, 19.552], [4.44, 6.837, 13.763], [3.883, 8.766, 20.052], [10.118, 9.187, 14.418], [2.647, 9.027, 17.472], [0.42, 4.41, 23.624], [9.17, 7.175, 21.858], [0.163, 7.54, 16.718], [7.423, 6.854, 23.678], [7.381, 8.446, 20.074], [7.421, 3.044, 22.15], [2.17, 7.173, 21.865], [1.864, 5.818, 13.242], [3.919, 8.292, 22.155], [9.294, 4.047, 19.467], [7.42, 9.662, 23.626], [0.418, 9.659, 23.621], [7.458, 3.217, 20.015], [2.17, 1.923, 21.863], [7.146, 0.553, 19.548], [4.006, 3.144, 19.951], [3.918, 6.852, 23.683], [5.775, 2.348, 19.29], [9.171, 1.926, 21.863], [3.248, 5.97, 18.663], [2.458, 1.029, 18.675], [3.771, 7.213, 17.291], [3.919, 3.043, 22.152], [5.183, 3.673, 15.826], [3.426, 4.579, 14.888], [2.262, 4.356, 19.355], [2.17, 5.703, 23.256], [5.669, 4.458, 21.669], [3.919, 1.603, 23.679], [3.921, 9.661, 23.628], [3.49, 0.594, 16.954], [7.419, 1.604, 23.676], [9.168, 9.703, 21.668], [5.501, 7.919, 18.08], [5.678, 9.419, 19.484], [9.171, 4.452, 21.667], [0.42, 1.601, 23.682], [2.605, 7.117, 15.516], [0.687, 1.891, 17.996], [7.741, 6.456, 16.576], [9.17, 5.706, 23.25], [9.452, 2.922, 17.86], [0.421, 8.289, 22.15], [2.172, 4.452, 21.671], [1.847, 2.997, 14.894], [1.875, 3.505, 17.604], [10.155, 5.229, 13.161], [1.402, 8.928, 15.689], [1.968, 9.705, 19.534], [4.37, 9.98, 15.504], [4.681, 4.897, 11.864], [6.32, 1.823, 15.291], [8.878, 6.589, 14.24], [6.43, 6.485, 14.486], [5.894, 10.277, 12.674], [9.552, 6.828, 11.499], [1.41, 0.855, 16.21], [5.889, 3.631, 17.753], [0.485, 5.474, 19.162], [2.638, 4.744, 11.181], [10.494, 0.361, 19.107], [8.151, 2.749, 14.219], [6.516, 5.968, 18.127], [5.092, 5.852, 16.426]]}, "structure_after_r2SCAN": {"cell_angstrom": [10.5, 10.5, 29.0], "elements": "O O O O Si O O Si O Si O Si O O O O O Si Si O O Si Si Si O Si O O O Si O O O Si Si O O O Si O Si O O Si O Si O O Si O O O O O Si O O O O O O Si O Si Si O O O Si O O Si O O Hf O O O O O Hf O Hf Hf O O O Hf Hf O Hf Hf O O Hf Hf O O O O O O O O O Hf O O Hf Hf O O O O O O O Hf O O O Hf Hf Hf O Hf Hf O O O Hf O O O Hf O O O Hf O Hf O Hf O Gd O Tm Tm Tm O O O O Gd O O O O O Gd O Gd Tm O", "tags": "11101010110011101010101001111111010100000111000000000001100111001111000111221212221211212222211111112212122121221211212111211122221221122111212211111111111111111111", "positions_angstrom": [[6.576, 4.138, 14.475], [7.793, 8.011, 9.958], [8.279, 0.404, 13.933], [5.884, 2.443, 5.589], [2.805, 1.625, 11.646], [0.564, 1.267, 5.504], [6.798, 2.111, 11.923], [8.22, 1.629, 8.389], [9.051, 5.924, 9.078], [5.856, 5.513, 11.006], [4.979, 0.571, 7.355], [3.121, 4.092, 7.772], [5.272, 6.662, 10.024], [0.646, 9.259, 9.87], [3.721, 2.052, 15.841], [8.508, 2.124, 5.35], [10.051, 0.026, 11.97], [9.2, 8.319, 5.967], [1.584, 8.177, 9.099], [8.0, 7.351, 5.361], [5.562, 0.772, 10.02], [5.835, 0.018, 8.608], [8.109, 7.5, 11.484], [1.862, 1.843, 8.867], [3.276, 1.653, 5.721], [4.522, 7.746, 9.116], [8.38, 2.194, 9.897], [3.213, 4.914, 9.127], [0.337, 4.659, 10.87], [0.666, 0.064, 10.81], [8.65, 3.713, 12.21], [1.049, 6.742, 9.602], [7.012, 6.582, 7.638], [10.258, 5.947, 10.141], [3.934, 6.487, 6.259], [3.102, 8.323, 9.679], [9.583, 1.3, 7.586], [5.411, 6.386, 5.565], [4.66, 1.943, 6.539], [0.157, 7.94, 5.317], [6.974, 6.236, 6.036], [2.101, 0.166, 11.603], [2.947, 2.175, 10.067], [7.706, 3.161, 11.029], [1.915, 0.639, 7.775], [9.534, 1.0, 5.983], [1.792, 3.168, 7.904], [2.84, 7.321, 5.4], [8.152, 7.243, 8.598], [7.395, 0.229, 8.201], [2.162, 9.77, 5.514], [4.149, 7.168, 7.701], [7.429, 4.682, 5.718], [3.195, 5.057, 6.484], [1.643, 8.293, 5.897], [4.295, 1.588, 12.197], [6.916, 6.463, 11.945], [9.048, 9.944, 5.716], [7.467, 2.858, 7.631], [8.224, 8.763, 12.428], [6.852, 4.378, 10.353], [5.672, 0.972, 11.623], [4.41, 3.12, 7.628], [1.981, 0.748, 6.13], [3.133, 5.892, 14.135], [0.613, 1.383, 9.851], [5.529, 8.975, 8.846], [2.028, 2.727, 12.509], [7.337, 3.072, 6.023], [9.196, 7.953, 7.57], [1.437, 8.235, 7.494], [9.195, 9.829, 13.172], [4.949, 0.287, 18.11], [8.424, 5.446, 18.789], [2.109, -0.0, 22.905], [0.357, 6.398, 23.329], [7.042, 8.588, 15.032], [2.113, 9.246, 21.321], [8.776, 8.452, 17.608], [5.61, 9.254, 21.317], [9.108, 0.001, 22.903], [5.61, 6.727, 21.518], [9.934, 6.689, 18.267], [5.609, 0.004, 22.902], [0.174, 7.927, 19.616], [10.234, 3.518, 14.485], [5.609, 1.477, 21.512], [8.778, 7.725, 15.584], [7.361, 7.84, 21.801], [7.36, 3.958, 23.274], [5.609, 5.253, 22.906], [0.361, 2.586, 21.803], [3.861, 3.957, 23.278], [0.495, 2.64, 19.653], [6.106, 10.265, 14.515], [8.739, 9.542, 19.262], [4.383, 6.723, 13.612], [3.823, 8.331, 19.693], [10.094, 9.036, 14.297], [2.636, 8.747, 17.21], [0.36, 3.956, 23.274], [9.11, 6.722, 21.508], [0.157, 7.252, 16.447], [7.363, 6.4, 23.328], [7.3, 8.03, 19.73], [7.36, 2.59, 21.8], [2.11, 6.719, 21.515], [1.844, 5.709, 13.125], [3.858, 7.838, 21.805], [9.229, 3.658, 19.156], [7.36, 9.208, 23.276], [0.358, 9.206, 23.272], [7.44, 2.784, 19.709], [2.11, 1.469, 21.514], [7.118, 0.158, 19.223], [3.93, 2.747, 19.635], [3.858, 6.399, 23.333], [5.724, 2.017, 18.992], [9.111, 1.472, 21.514], [3.207, 5.574, 18.471], [2.367, 0.716, 18.428], [3.709, 6.91, 17.178], [3.859, 2.59, 21.803], [5.148, 3.459, 15.662], [3.445, 4.345, 14.653], [2.205, 3.972, 19.066], [2.109, 5.25, 22.907], [5.609, 4.005, 21.319], [3.859, 1.149, 23.329], [3.861, 9.208, 23.278], [3.438, 0.337, 16.718], [7.359, 1.151, 23.327], [9.107, 9.25, 21.318], [5.475, 7.664, 17.763], [5.618, 9.087, 19.184], [9.111, 3.999, 21.317], [0.36, 1.147, 23.332], [2.604, 6.79, 15.432], [0.595, 1.518, 17.736], [7.75, 6.241, 16.381], [9.109, 5.252, 22.9], [9.379, 2.556, 17.53], [0.361, 7.836, 21.8], [2.112, 3.998, 21.322], [1.781, 2.819, 14.863], [1.753, 3.172, 17.303], [10.149, 5.107, 13.057], [1.434, 8.632, 15.434], [1.881, 9.343, 19.211], [4.303, 9.809, 15.228], [4.717, 4.778, 11.808], [6.267, 1.638, 15.189], [8.819, 6.457, 14.037], [6.391, 6.311, 14.346], [5.9, 10.196, 12.552], [9.572, 6.764, 11.429], [1.391, 0.57, 15.957], [5.858, 3.401, 17.575], [0.44, 5.08, 18.858], [2.637, 4.616, 11.149], [10.413, -0.035, 18.78], [8.167, 2.631, 14.192], [6.502, 5.723, 17.926], [5.036, 5.591, 16.269]]}, "notes_on_the_results": {"known_limit": "Where our DFT code holds a lanthanide's 4f shell in the core, it uses pslibrary's PAW files with an added f projector. That projector was set by agreement with VASP, so a repeat in VASP isn't wholly independent. "}, "run_times": ["melt and quench of 2 cells with the learned potential PET-MAD, 64 runs (164 atoms): 3,252 to 5,712 s each on 4 vCPUs (AMD EPYC, Intel Xeon).", "r²SCAN relaxation in VASP, 128 runs (164 atoms): 1,380 to 11,804 s each on 16 vCPUs (AMD EPYC, Intel Xeon).", "HSE06 single point in VASP, 4 runs (164 atoms): 1,364 to 2,276 s each on 16 vCPUs (AMD EPYC)."]}